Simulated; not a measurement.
{"step": "Al(N(CH3)2)2* + CuCl* → Al(N(CH3)2)2Cl* + Cu*", "face": "θ-CuAl₂(001)", "about": "Part of a network of reactions for the thermal atomic layer deposition of CuAl2 on itself. The slab was cut from the crystal at rev-vdW-DF2's lattice (a = 6.044, c = 4.870 Å), and is 7.1 Å thick, with its lowest 55% of atoms held and Al outermost. In rev-vdW-DF2 it had the lowest surface energy of 29 endings of 9 low-index faces that aren't polar, each in its smallest cell, at chemical potentials midway between those of the film's equilibria with its two neighbouring solids. In rev-vdW-DF2's tests of this slab with Cl, CO and an adatom, a finer k-mesh than the energies' moved an energy of adsorption by up to 0.07 eV (5.8%), a wider cell (where the site was the same) by 0.02 eV (1.8%), and more held layers by 0.10 eV (8.0%), where the percentages are of those energies' mean size. The film is taken to be this form of the crystal, though it may grow in another, or be amorphous.", "method": "Plane-wave PAW DFT in our DFT code. rev-vdW-DF2 made the structures and vibrations, from starts that learned potentials proposed, and r²SCAN+rVV10, optB88-vdW and RPBE are single points on those structures. optB88-vdW is close kin to rev-vdW-DF2, so their agreement shows little, and RPBE has no dispersion, so it binds large fragments too weakly. A star marks what is adsorbed. Each fragment is alone in its cell on a clean face, where a film that grows is crowded and rough. Energies are electronic, with no zero-point energy unless they say so. The slab is Al64Cu24, with its lowest 48 atoms held, in a cell of 1.46 nm² by 25 Å, with a dipole correction. Its k-mesh is 3×3 for structures and 3×3 for energies, which are extrapolated from a Gaussian smearing of 0.2 eV. Each energy had a search for lower electronic states. rev-vdW-DF2's also tested for a magnet, and the other methods have spin only where it found one. Wavenumbers are with the slab held still, so by the reduced mass the stretch of a bond to one of its atoms is too low, by up to about half where that atom is much the lighter. Reactants and products are each at their lowest found, and apart, from runs that aren't among those timed here. For a metal complex that any cycle doses, a whole silane, H2, O2, O3 and N2O, that is only among the forms in which it lands from the gas. Atoms count as bonded within 1.22 times the sum of their covalent radii plus 0.1 Å, and hollows of different stacking aren't told apart.", "search": "The learned potential PET-MAD began 18 scans and 40 guesses with the bonds half made, and refined the lowest, which it also tried at 24 other places. Another learned potential climbed from 32 copies of the lowest tops. DFT tried 3 of the lowest paths, and a lower one may exist. Moves between sites and conformers are taken to be faster than the step. One calculator jumped between all these structures, which is the likely cause of any warning on its trajectory's energy.", "known_errors": ["Against 15 barriers of small molecules on Ru, Rh, Ir and NiAl, derived from measurements (three are those of functionals that match molecular beams, one of them RPBE), the mean absolute error was 0.41 eV (46% of the mean size) in rev-vdW-DF2, 0.50 (55%) in r²SCAN+rVV10, 0.35 (39%) in optB88-vdW and 0.16 (18%) in RPBE. On average rev-vdW-DF2 put the 7 from the gas 0.56 eV (77%) too low, the 5 splittings on the surface 0.29 eV (31%) too low and the 3 recombinations 0.28 eV (22%) too high. In rev-vdW-DF2, 29 differences between them of over 0.2 eV (0.87 on average) were 58% off, and 86% had the right sign. So rev-vdW-DF2 missed our pass mark (0.2 eV and 25%, with differences under 50% off and 85% right in sign). RPBE met it. Trends between faces are barely tested. No measured case had a halogen, a precursor or a large ligand, or was on Mo or a silicide.", "In all 26 whole reactions that were checked against tabulated enthalpies (of metal halides, carbonyls and RuO₄), all four methods put the way from the gaseous precursor to the film too far uphill, by a mean 1.6 to 1.9 eV a molecule (47% to 57% of the mean size). Their spread doesn't show this error, and how it's shared among the steps is unknown.", "A random 162 steps were searched again on PET-MAD alone, about three times as hard and from another seed. In rev-vdW-DF2 its top was over 0.1 eV lower (about 14% of a typical barrier) in 24, and that much higher in 11. Only 10 of the lower ones were converged saddles that lead to the products, and those were at most 0.5 eV lower.", "As a test of the program alone, VASP made r²SCAN+rVV10 single points on the same structures for 1099 steps of smaller fragments without spin. Its barriers differed from our DFT code's by a mean 0.004 eV (0.6% of their mean size), and by at most 0.03."], "outcome": "The top is a saddle that was converged on DFT's forces, with a negative curvature along its mode. DFT relaxations from its two sides gave the structures before and after it. Those could stop at 0.05 eV/Å, so either may be a shelf and no true minimum.", "top_above_the_reactants_eV": {"r²SCAN+rVV10": 0.63, "optB88-vdW": 0.62, "RPBE": 0.45}, "reaction_energy_eV": {"rev-vdW-DF2": -0.47, "r²SCAN+rVV10": -0.81, "optB88-vdW": -0.48, "RPBE": -0.25, "range": "0.56 eV, 111% of their mean size (0.34 eV without RPBE)", "signs": "agree"}, "rates": {"about": "By transition-state theory, at kT/h over the highest in free energy of the top and the two sides, with no tunnelling, diffusion or count of equivalent paths. Where two fragments meet, a constant is per site, and is to be multiplied by both coverages. The adsorbate's atoms vibrate harmonically on a rigid slab, with imaginary modes and those under 50 cm⁻¹ raised to that, which understates the entropy of what is loosely bound.", "°C": [200, 300, 400], "forward": {"rev-vdW-DF2_zero_point_change_to_the_top_eV": -0.02, "rev-vdW-DF2_prefactor_over_the_top_at_300_°C_per_s": "5.0e+13", "log10_rate_constant_per_s": {"rev-vdW-DF2": [7.4, 8.5, 9.3], "r²SCAN+rVV10": [7.1, 8.3, 9.1], "optB88-vdW": [7.2, 8.4, 9.2], "RPBE": [9.1, 9.9, 10.5], "range": [2.0, 1.6, 1.4], "range_without_RPBE": [0.3, 0.2, 0.2]}}, "backward": {"rev-vdW-DF2_zero_point_change_to_the_top_eV": -0.07, "rev-vdW-DF2_prefactor_over_the_top_at_300_°C_per_s": "1.7e+14", "log10_rate_constant_per_s": {"rev-vdW-DF2": [3.4, 5.4, 6.8], "r²SCAN+rVV10": [-0.5, 2.2, 4.0], "optB88-vdW": [3.2, 5.2, 6.6], "RPBE": [7.5, 8.7, 9.6], "range": [8.0, 6.5, 5.6], "range_without_RPBE": [3.9, 3.2, 2.8]}}}, "in_rev-vdW-DF2": {"apart": {"Al(N(CH3)2)2*": "Al to 4 Al; N to 1 Al (×2)", "CuCl*": "Cu to 4 Al and 1 Cu; Cl to 1 Al", "Al(N(CH3)2)2Cl*": "Al to 3 Al; N to 1 Al (×2)", "Cu*": "Cu to 4 Al and 2 Cu"}, "along_the_path": {"before": {"eV_against_the_top_on_the_structures_mesh": -0.28, "parting_Cu20–Cl21_Å": 2.31, "forming_Al1–Cl21_Å": 4.34, "bonded": "Al to 3 Al; N to 1 Al; Cu to 4 Al and 1 Cu; Cl to 1 Al"}, "top": {"eV_against_the_top_on_the_structures_mesh": 0.0, "parting_Cu20–Cl21_Å": 2.58, "forming_Al1–Cl21_Å": 2.77, "bonded": "Al to 2 Al; N to 1 Al; Cu to 4 Al and 1 Cu; Cl to 1 Al"}, "after": {"eV_against_the_top_on_the_structures_mesh": -0.07, "parting_Cu20–Cl21_Å": 3.37, "forming_Al1–Cl21_Å": 2.34, "bonded": "Al to 2 Al; N to 1 Al; Cu to 4 Al and 1 Cu; Cl to 1 Al"}}, "at_the_top": {"bonds_to_the_slab_Å": {"Al1–Al(s)": [2.53, 2.99], "N15–Al(s)": [2.05], "Cu20–Cu(s)": [2.4], "Cu20–Al(s)": [2.49, 2.55, 2.58, 2.6], "Cl21–Al(s)": [2.42]}, "own_bonds_Å": {"Al1–N6": 1.8, "C2–N6": 1.45, "N6–C7": 1.45, "Al1–N15": 1.98, "C11–N15": 1.49, "N15–C16": 1.48, "Al1–Cl21": 2.77, "Cu20–Cl21": 2.58}, "bader_charge_e": -1.88, "bader_charges_e": {"Al1": 1.26, "C2": 0.36, "N6": -1.4, "C7": 0.35, "C11": 0.28, "N15": -1.49, "C16": 0.29, "Cu20": -0.65, "Cl21": -0.81}, "work_function_eV": {"clean": 4.06, "with_it": 3.84}, "d_band_centre_of_the_bonded_atoms_when_clean_eV": -3.8, "largest_move_of_a_slab_atom_Å": 0.57, "wavenumbers_cm-1": "77i 33 61 67 81 94 96 99 108 119 155 164 170 192 199 204 222 233 245 271 280 290 356 375 452 492 630 871 970 1005 1052 1074 1076 1082 1121 1136 1157 1195 1255 1383 1391 1408 1414 1414 1418 1424 1431 1437 1448 1451 1467 2848 2855 2874 2887 2904 2905 2953 2959 2972 2992 2996 2998", "structure_Å": "Al1 0.00 0.00 2.40; C2 -0.38 -0.24 5.28; H3 0.02 0.78 5.27; H4 0.33 -0.87 5.87; H5 -1.34 -0.23 5.84; N6 -0.55 -0.75 3.94; C7 -1.01 -2.14 3.94; H8 -1.11 -2.51 2.90; H9 -2.00 -2.24 4.42; H10 -0.30 -2.81 4.47; C11 -1.48 2.36 3.11; H12 -1.41 2.19 4.19; H13 -1.69 3.43 2.93; H14 -2.32 1.77 2.72; N15 -0.22 1.97 2.42; C16 0.89 2.73 3.05; H17 0.96 2.49 4.12; H18 1.85 2.48 2.58; H19 0.73 3.82 2.94; Cu20 4.11 -2.05 1.34; Cl21 2.76 -0.22 2.57; Al(s) -0.51 2.16 0.40; Al(s) 0.16 -1.05 0.10; Cu(s) 4.19 -1.94 -1.05; Al(s) 2.10 -2.99 0.08; Al(s) 3.24 0.14 0.23; Al(s) 5.25 -3.97 0.25; Al(s) 6.17 -0.96 0.23"}}, "doubts": ["Some of these results are doubtful; see the notes after them."], "notes_on_the_results": {"doubts": ["Cu* moves distant atoms of the slab by up to 0.63 Å, so its energy may include a change of the face itself."]}, "run_times": ["a search for a fragment's poses with the learned potential PET-MAD (107 atoms): 696 s on 16 vCPUs (AMD EPYC).", "a search for a step's saddles with the learned potential PET-MAD (109 atoms): 2,083 s on 16 vCPUs (AMD EPYC).", "rev-vdW-DF2 search for a saddle and its ends in our DFT code, with the learned potential PET-MAD choosing the steps, 2 runs (109 atoms): 1,992 to 2,445 s each on 32 vCPUs (AMD EPYC, Intel Xeon).", "rev-vdW-DF2 relaxation of a slab in our DFT code (88 atoms): 45 s on 16 vCPUs (AMD EPYC).", "rev-vdW-DF2 single point on a slab in our DFT code, with a search for lower electronic states, 3 runs (88 to 109 atoms): 29 to 808 s each on 16 vCPUs (AMD EPYC, Intel Xeon).", "r²SCAN+rVV10 single point on a slab in our DFT code, with a search for lower electronic states, 2 runs (88 to 109 atoms): 112 to 134 s each on 16 vCPUs (AMD EPYC).", "optB88-vdW single point on a slab in our DFT code, with a search for lower electronic states, 2 runs (88 to 109 atoms): 32 to 178 s each on 16 vCPUs (AMD EPYC, Intel Xeon).", "RPBE single point on a slab in our DFT code, with a search for lower electronic states, 2 runs (88 to 109 atoms): 34 to 37 s each on 16 vCPUs (AMD EPYC).", "searches for saddles and their ends with a learned potential, and not DFT (109 atoms): 35 s on one shared H100.", "rev-vdW-DF2 force constants of an adsorbate by finite differences in our DFT code, 4 runs (109 atoms): 653 to 947 s each on 16 vCPUs (AMD EPYC)."]}